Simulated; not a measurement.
{"formula": "MgAg6Ga", "space_group": "P-1", "property": "Bader charges", "method": {"name": "r²SCAN, with Bader's analysis of the density", "program": "our DFT code", "known_error": "In our tests on over 100 crystals, our DFT code's and VASP's mean charges of an element differed by 0.01 e in the median, and by about 0.3 e at most, in perchlorates, where our DFT code's match a calculation with all the electrons."}, "notes": ["A Bader charge is not an oxidation state: in a salt it's usually smaller, and in an alloy it also counts how the atoms share the space.", "Our own script averages the atoms' charges, and gives any maximum of the density on a bond between two like atoms of a non-metal or metalloid to those atoms.", "Electrons between the atoms, as in an electride, count as an atom's unless the density has a maximum there."], "caution": "The crystal's structure or ground state is in some doubt; see the notes after the results.", "structure": {"cell": {"a": 5.19, "b": 5.308, "c": 5.27, "alpha": 93.41, "beta": 94.19, "gamma": 94.37}, "sites": [["Mg", "1a", 0, 0, 0], ["Ag", "2i", 0.0547, 0.7517, 0.4557], ["Ag", "2i", 0.2492, 0.551, 0.9361], ["Ag", "2i", 0.4553, 0.0629, 0.7501], ["Ga", "1h", 0.5, 0.5, 0.5]], "relaxed_in": "r²SCAN", "starting_structure": "a calculated one from the Alexandria database"}, "values": {"mean_charges_e": {"Mg": 1.56, "Ag": -0.31, "Ga": 0.29}, "mean_basin_volumes_Å3": {"Mg": 6.7, "Ag": 20.1, "Ga": 16.8}}, "ground_state": {"method": "r²SCAN", "program": "our DFT code", "energy_above_hull_meV_per_atom": 75, "magnetic_order": "none"}, "notes_on_the_results": {"notes": ["The remaining notes are on the crystal's structure and ground state.", "Another structure of this formula, one from Alexandria in space group P4/mmm, lies 53 meV per atom below the crystal."]}, "run_times": {"this_property": ["Our DFT code, r²SCAN single point with Bader charges (8 atoms, 640 k-points): 31 s on 16 vCPUs (Intel Xeon)."]}}